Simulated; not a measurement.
{"formula": "Y3ScZn4", "space_group": "R-3m", "property": "electric field gradients and quadrupole couplings", "method": {"name": "r²SCAN", "program": "dft", "known_error": "In our tests on 74 crystals, 83 quadrupole couplings of various elements lay typically 10% from the measured ones, and within 25% four times in five, though small ones can be far off."}, "notes": ["The gradients are for atoms at rest. Vzz is the tensor's principal value of largest size. A coupling is the size of eQVzz/h, for the isotope's tabulated quadrupole moment Q (Stone, IAEA, INDC(NDS)-0833, 2021). A site's number counts its element's sites in the structure's order."], "caution": "Some of these results are doubtful; see the notes after them.", "structure": {"cell": {"a": 4.961, "c": 24.379}, "sites": [["Y", "3a", 0, 0, 0], ["Y", "6c", 0, 0, 0.2474], ["Sc", "3b", 0, 0, 0.5], ["Zn", "6c", 0, 0, 0.1262], ["Zn", "6c", 0, 0, 0.3775]], "relaxed_in": "r²SCAN", "starting_structure": "a calculated one from the Alexandria database"}, "values": {"sites": {"Y1": {"Vzz_1e21_V_per_m2": -0.56, "asymmetry": 0.0}, "Y2": {"Vzz_1e21_V_per_m2": 0.21, "asymmetry": 0.0}, "Sc": {"Vzz_1e21_V_per_m2": 0.08, "asymmetry": 0.0, "Vzz_axis": "along c (towards a neighbouring Zn)", "isotope": "45Sc", "quadrupole_coupling_size_MHz": 0.407, "highest_NQR_line_MHz": 0.087}, "Zn1": {"Vzz_1e21_V_per_m2": 0.54, "asymmetry": 0.0, "isotope": "67Zn", "quadrupole_coupling_size_MHz": 1.59, "highest_NQR_line_MHz": 0.477}, "Zn2": {"Vzz_1e21_V_per_m2": -0.54, "asymmetry": 0.0, "isotope": "67Zn", "quadrupole_coupling_size_MHz": 1.58, "highest_NQR_line_MHz": 0.475}}}, "ground_state": {"method": "r²SCAN", "program": "dft", "energy_above_hull_meV_per_atom": 15, "magnetic_order": "none"}, "notes_on_the_results": {"notes": ["At Sc, a coarser mesh of k-points changes the gradient by 10%.", "At Y1, Y2, Zn1 and Zn2, a coarser mesh of k-points may change the gradient by up to a quarter, or by 0.04 × 10²¹ V/m² where it is small."]}, "run_times": {"this_property": ["r²SCAN single point with electric field gradients, 2 runs (8 atoms): 8 s (1,323 k-points) and 16 s (2,704 k-points) on 16 vCPUs (AMD EPYC)."]}}